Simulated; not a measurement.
{"formula": "K2ScPuS4", "space_group": "P2/m", "property": "effective masses", "method": {"name": "r²SCAN+rVV10 without spin–orbit coupling or phonons, as the bare bands' conductivity masses, averaged over each edge's carriers at 300 K", "program": "The DFT code and BoltzTraP2 26.3.1"}, "notes": ["A carrier's mass is the harmonic mean over directions.", "The distance to the next band is the least at one k-point, among the states within 0.1 eV of the edge.", "The moments are held in their order, which a real crystal may have lost at 300 K. Another order, even of nearly the same energy, can halve or double a heavy mass.", "Values are capped at 50 mₑ. A heavier mass is only rough, and the interpolation's noise can make it far too light.", "In reality an actinide's 5f bands are much changed by spin–orbit coupling and by correlation, which are left out, so the figures for any edge that is made of them are only a rough guide.", "The remaining notes are on the crystal's structure and ground state.", "A partly filled 5f shell has several states in r²SCAN, and a calculation can end in one that is up to 0.1 eV per atom above the lowest, with another gap and another ranking of the magnetic orders.", "r²SCAN puts the filled 5f levels of plutonium too high and the empty ones too low, so the real gap may be much wider than r²SCAN's.", "With spin–orbit coupling a gap in r²SCAN+rVV10 is usually too narrow, so it needn't be nearer the real one than the gap without.", "r²SCAN+rVV10 can choose the wrong magnetic order, or give one to a crystal that really has none."], "caution": "Some of these results are doubtful; see the notes after them.", "values": {"electron_mass_mₑ": 9.9, "electron_masses_by_direction_mₑ": {"along b": 5.3, "along a": 8.8, "normal to the ab plane": "over 50"}, "electron_density_of_states_mass_mₑ": 14, "effective_density_of_conduction_states_at_300_K_per_cm3": 1.3e+21, "distance_to_the_next_conduction_band_of_its_spin_eV": 0.04, "hole_mass_mₑ": 22, "hole_masses_by_direction_mₑ": {"at 2° from a": 11, "along b": 29, "at 2° from the normal to the ab plane": "over 50"}, "hole_density_of_states_mass_mₑ": 8.8, "effective_density_of_valence_states_at_300_K_per_cm3": 6.5e+20, "distance_to_the_next_valence_band_of_its_spin_eV": 0.17}, "structure": {"cell": {"a": 6.922, "b": 3.962, "c": 7.574, "beta": 107.42}, "sites": [["K", "1a", 0, 0, 0], ["K", "1e", 0.5, 0.5, 0], ["Sc", "1f", 0, 0.5, 0.5], ["Pu", "1g", 0.5, 0, 0.5], ["S", "2m", 0.2175, 0, 0.6964], ["S", "2n", 0.2478, 0.5, 0.2972]], "relaxed_in": "r²SCAN+rVV10", "starting_structure": "a calculated one from the Alexandria database"}, "ground_state": {"method": "r²SCAN+rVV10", "program": "dft", "energy_above_hull_meV_per_atom": 20, "magnetic_order": "antiferromagnetic"}, "notes_on_the_results": {"notes": ["Electrons: 5.31 mₑ along b, 8.79 along a and 440 normal to the ab plane, with a harmonic mean of 9.86. Their density-of-states mass, with all bands and valleys, is 14.1 mₑ. At the edge's own wavevector, the next band of its spin lies 0.17 eV higher. Among the states within 0.1 eV of the edge, that vertical distance falls to about 0.04 eV.", "Holes: 10.6 mₑ at 2° from a, 29.1 along b and 90 at 2° from the normal to the ab plane, with a harmonic mean of 21.5. Their density-of-states mass, with all bands and valleys, is 8.78 mₑ. At the edge's own wavevector, the next band of its spin lies 0.22 eV lower. Among the states within 0.1 eV of the edge, that vertical distance falls to about 0.17 eV.", "The gap of these bands, 0.86 eV, is well under HSE06's, 2.25, so their edges may be other states than the real ones, or have other shapes.", "The magnetic cell is twice as large as the crystal's primitive cell. That folds the bands, so the next band can be the same one, brought from another wavevector.", "The remaining notes are on the crystal's structure and ground state.", "The ground state's moments on plutonium are the spins alone, without the orbital moments that spin–orbit coupling brings. The real moments on plutonium, and their order, may be quite different, or they may vanish."], "on_the_method": {"known_error": "We have no test on magnets or on bands as narrow as its electrons' and holes', whose masses depend strongly on the functional, and whose real carriers often hop as small polarons."}}, "run_times": {"this_property": ["r²SCAN+rVV10 single point with band energies, 6 runs (16 atoms, 105 k-points, spin-polarised): from 2.5 min (bands at 1 k-point) to 7.8 min (bands at 289 k-points) on 16 vCPUs, summing to 27 min.", "BoltzTraP2, band interpolation and Boltzmann transport (16 atoms, 16 bands, 547 irreducible k-points): 7 s on 4 vCPUs (AMD EPYC).", "Together these used 7.1 vCPU-hours."]}}